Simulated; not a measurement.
{"formula": "Sr2Pt4GaAs3", "space_group": "P-4m2", "property": "orbital make-up of the electronic states", "method": {"name": "r²SCAN, with Löwdin's projections of the states", "program": "our DFT code", "known_error": "In our tests on 61 crystals, our DFT code and VASP agreed within 0.05 eV on a centre and 1 point on a share nine times in ten, but another choice of orbitals often changes a share by 10 to 60% of itself, and typically moves a centre by 0.1 eV, or by 0.3 for an early metal's d and 0.7 for a metal's p."}, "notes": ["Our DFT code projects the states on free atoms' orbitals, made orthogonal by Löwdin's method, and our own script averages over energy, so counts and shares are approximate.", "A shell's centre is the mean energy of the middle 80% of its filled states, over all its element's atoms, and its marks are the means around their 10% and 90% points. Its count includes its share of the bonds, so a formally empty shell has one too.", "Energies are from the Fermi level, and states are counted down to −12 eV, or −17 for Ga 4s, Ga 4p, As 4s and As 4p. A shell may have gaps between its marks, so its centre is a mean and needn't be a level. Weight in a distant band can pull a mark far out, and the centre too.", "Densities of states are of both spins, and are converged to about 5%, except beside narrow peaks and in dips. Those at the Fermi level are averaged over about 0.1 eV, so beside a steep edge they take in its tail.", "The rest of the states lies in shells that aren't named, such as most elements' outer s, or in no orbital, as between the atoms. Most metals' empty p shells aren't projected on, so their neighbours' counts and shares take in part of that weight.", "The empty d shell of Sr is projected on for the shares, and not for the counts.", "The d shell of Sr is wide enough to take in part of the neighbours' states, so its weight at the Fermi level can be too high.", "These states are calculated without spin–orbit coupling, which would split Pt 5d."], "values": {"filled_shells": {"Pt 5d": {"electrons_per_atom": 9.0, "centre_eV": -3.64, "lower_mark_eV": -5.6, "upper_mark_eV": -1.6}, "Ga 4s": {"electrons_per_atom": 1.4, "centre_eV": -6.73, "lower_mark_eV": -8.6, "upper_mark_eV": -1.5}, "Ga 4p": {"electrons_per_atom": 2.2, "centre_eV": -3.46, "lower_mark_eV": null, "upper_mark_eV": -0.4}, "As 4s": {"electrons_per_atom": 1.7, "centre_eV": -11.84, "lower_mark_eV": -12.8, "upper_mark_eV": -4.5}, "As 4p": {"electrons_per_atom": 3.7, "centre_eV": -4.38, "lower_mark_eV": -6.6, "upper_mark_eV": -0.7}}, "states_at_the_fermi_level_per_eV_per_atom": 0.54, "mean_states_per_eV_per_atom_in_ranges_from_the_fermi_level": {"−1.5 to 0 eV": 0.5, "−0.3 to 0 eV": 0.51, "0 to 0.3 eV": 0.49, "0 to 1.5 eV": 0.35}, "shares_at_the_fermi_level_percent": {"Pt 5d": 35, "As 4p": 28, "Sr 4d": 16, "Ga 4p": 9, "As 4s": 4, "Ga 4s": 2, "the rest": 7}, "states_at_the_fermi_level_per_eV_per_atom_of_its_element": {"Sr 4d": 0.43, "Pt 5d": 0.47, "Ga 4s": 0.091, "Ga 4p": 0.48, "As 4s": 0.07, "As 4p": 0.5}}, "structure": {"cell": {"a": 4.427, "c": 10.123}, "sites": [["Sr", "2g", 0, 0.5, 0.249], ["Pt", "1a", 0, 0, 0], ["Pt", "1b", 0.5, 0.5, 0], ["Pt", "2g", 0, 0.5, 0.6222], ["Ga", "1c", 0.5, 0.5, 0.5], ["As", "1d", 0, 0, 0.5], ["As", "2g", 0, 0.5, 0.8709]], "relaxed_in": "r²SCAN", "starting_structure": "a calculated one from the Alexandria database"}, "ground_state": {"method": "r²SCAN", "program": "our DFT code", "energy_above_hull_meV_per_atom": 102, "magnetic_order": "none"}, "notes_on_the_results": {"notes": ["Part of Ga 4p lies far down, among the s bands, which pull its lower mark down to −8.6 eV, so that isn't given as a value.", "Within 1.5 eV of the Fermi level the density of states, per eV and atom and averaged over about 0.1 eV, is highest (0.67) at −0.75 eV. Within 1.5 eV of the Fermi level it is lowest (0.26) at +1.20 eV."]}, "run_times": {"this_property": ["Our DFT code, r²SCAN single point with density of states, 2 runs (10 atoms, 256 k-points, 1,575-point k-mesh for the density of states): 32 to 84 s each on 16 vCPUs.", "Of these, the runs added for the analysis of the shells (methods run: r²SCAN) used 22 vCPU-minutes.", "Of these, the runs added for the analysis of the Fermi level (methods run: r²SCAN) used 8.5 vCPU-minutes.", "A calculation may also rest on runs that weren't added for it."]}}